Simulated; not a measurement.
{"formula": "GaAlSb2", "space_group": "P-4m2", "property": "Mössbauer parameters", "of": {"nucleus": "121Sb"}, "method": {"name": "r²SCAN+rVV10", "program": "dft", "known_error": "In our tests its isomer shifts missed 16 measured ones by 0.5 mm/s on average, and its quadrupole couplings missed 83 measured ones of various elements, three of them Sb's, by 10% in the median."}, "notes": ["The parameters are for atoms at rest. Velocities are for the γ ray of 37.13 keV. The coupling is eQVzz, for the ground level's tabulated quadrupole moment Q of −543 mb (Stone, IAEA, INDC(NDS)-0833, 2021).", "The isomer shift is against InSb, from the density at the nucleus by a straight line that is fitted to the measured shifts of 16 sites. In our tests that line put InSb itself at +0.47 mm/s, and not at zero. How well it ranks similar crystals hasn't been tested.", "Spin–orbit coupling is left out, which can move the gradients at and beside Sb. In our tests it moved some heavy elements' by next to nothing, and Bi's in Bi₂Se₃ by over half.", "Where the asymmetry is near 1, the signs and Vzz's axis say little.", "The remaining notes are on the crystal's structure and ground state.", "Without spin–orbit coupling, a narrow gap in r²SCAN+rVV10 of a compound of Sb, Te, Hg or Tl can be too wide as well as too narrow.", "With spin–orbit coupling a gap in r²SCAN+rVV10 is usually too narrow, so it needn't be nearer the real one than the gap without."], "structure": {"cell": {"a": 4.338, "c": 6.129}, "sites": [["Ga", "1a", 0, 0, 0], ["Al", "1c", 0.5, 0.5, 0.5], ["Sb", "2g", 0, 0.5, 0.2487]], "relaxed_in": "r²SCAN+rVV10", "starting_structure": "a calculated one from the Open Quantum Materials Database"}, "values": {"sites": {"Sb": {"isomer_shift_mm_per_s": 1.11, "quadrupole_coupling_mm_per_s": 2.87, "Vzz_1e21_V_per_m2": -6.55, "asymmetry": 0.95, "Vzz_axis": "at right angles to c"}}}, "ground_state": {"method": "r²SCAN+rVV10", "program": "dft", "energy_above_hull_meV_per_atom": 4, "magnetic_order": "none"}, "notes_on_the_results": {"notes": ["By Löwdin's projections, Sb's valence shell holds 1.41 s and 3.49 p electrons, of which the p orbital along the axis of Vzz holds 1.20 electrons, and the two across it 1.15 each on average. These counts move charge from anions to cations, so they compare only between sites with like neighbours, and to about 0.03 electron. In our tests an imbalance of under 0.2 electron followed the gradient poorly. In a few test crystals an s electron was worth about −19 mm/s of shift, and a p electron +1."]}, "run_times": {"this_property": ["r²SCAN+rVV10 single point with electric field gradients (4 atoms, 360 k-points): 7 s on 4 vCPUs (AMD EPYC).", "r²SCAN+rVV10 single point (4 atoms, 360 k-points): 9 s on 4 vCPUs (AMD EPYC).", "Together these used 64 vCPU-seconds."]}}